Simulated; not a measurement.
{"formula": "Ti6Ge5", "space_group": "Ibam", "property": "Bader charges", "method": {"name": "r²SCAN, with Bader's analysis of the density", "program": "our DFT code", "known_error": "In our tests on over 100 crystals, our DFT code's and VASP's mean charges of an element differed by 0.01 e in the median, and by about 0.3 e at most, in perchlorates, where our DFT code's match a calculation with all the electrons."}, "notes": ["Sites are numbered by element in the order of the structure's list, and are given only where an element's atoms differ by 0.05 e or more.", "A Bader charge is not an oxidation state: in a salt it's usually smaller, and in an alloy it also counts how the atoms share the space.", "Our own script averages the atoms' charges, and gives any maximum of the density on a bond between two like atoms of a non-metal or metalloid to those atoms.", "Electrons between the atoms, as in an electride, count as an atom's unless the density has a maximum there."], "values": {"mean_charges_e": {"Ti": 1.2, "Ge": -1.44}, "charges_of_unlike_sites_e": {"Ti1": 1.1, "Ti2": 1.24, "Ti3": 1.25, "Ge1": -1.36, "Ge2": -1.27, "Ge3": -1.64}, "mean_basin_volumes_Å3": {"Ti": 11.1, "Ge": 21.6}}, "structure": {"cell": {"a": 7.932, "b": 16.881, "c": 5.21}, "sites": [["Ti", "8g", 0, 0.3087, 0.25], ["Ti", "8j", 0.1132, 0.142, 0], ["Ti", "8j", 0.242, 0.4372, 0], ["Ge", "4a", 0, 0, 0.25], ["Ge", "8j", 0.0974, 0.5678, 0], ["Ge", "8j", 0.2005, 0.7892, 0]], "relaxed_in": "r²SCAN", "starting_structure": "a measured one from the Crystallography Open Database"}, "ground_state": {"method": "r²SCAN", "program": "our DFT code", "energy_above_hull_meV_per_atom": 15, "magnetic_order": "none"}, "run_times": {"this_property": ["Our DFT code, r²SCAN single point with Bader charges (22 atoms, 320 k-points): 41 s on 16 vCPUs (Intel Xeon)."]}}